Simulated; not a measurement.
{"film": "amorphous InGaZnO₄ of low density (4.75 g/cm³)", "defect": "one H in an oxygen vacancy", "method": "Plane-wave PAW DFT in VASP 6.6.1, with the potentials In_d, Ga_d_GW, Zn, O and H, at 450 eV, in a periodic amorphous cell of about 72 metal atoms, made self-consistent at the one k-point (¼, ¼, ¼). Each run begins with a rough one in PBEsol, which in a charged cell gives a BRMIX warning, as it starts from neutral atoms. Every run is a single point at a structure that r²SCAN relaxed in our DFT code, in a cell that a learned potential had quenched. A defect's structure is a minimum from a search about one site. It needn't be the lowest there, nor its charge the stable one. The cell has one defect for about 100 O, and a uniform background cancels any charge. Its O are matched to the perfect film's by the least movement, which also names any vacant site, and a distance from the defect is from the nearest of that site and its H. r²SCAN and LAK are meta-GGAs, and HSE06 is a screened hybrid. A shift is a core electron's binding energy, as XPS sees it, less its element's mean in the perfect cell. An initial-state shift has no hole, and is that of the depth of r²SCAN's 1s level, for the metals too. A shift with the hole comes from the cost in total energy of taking an electron from one atom's O 1s, In 3d, Ga 2p or Zn 2p shell and out of the cell, while the valence electrons relax, without spin, and the atoms and the other core electrons are held. That cost less the 1s level's depth is set against its mean over eight O, or two atoms of that metal, drawn at random from the perfect cell, and the difference is added to the initial-state shift. A defect's cell is aligned with the perfect one on the levels of the half of the atoms that lie furthest from the defect. The atoms described are any hydroxyl's O, the nearest metal to any H on metal and, where electrons are trapped, the nearby metal or pair of metals whose spheres gain most s electrons in r²SCAN. Beside an H, those must also match the metals that hold the electrons in our DFT code. If that leaves no O or no metal, the most changed one is added, which is that within 4 Å whose 1s level the defect moves most, up or down. In, Ga and Zn count as bonded to O within 2.65, 2.35 and 2.5 Å, and to H within 2.45, 2.2 and 2.25, and H to O within 1.3.", "film's_making": "The film is modelled by 8 cubic, periodic and stoichiometric cells of 168 atoms, with no surface and no hydrogen of their own. A learned potential cooled each from a melt, at 10 K/ps from 1,900 to 700 K, in a swollen box that it then released, which left it less dense, with wider voids. r²SCAN relaxed the cells to zero pressure, though a cube keeps a shear stress of about 1 GPa, and aged them: it put a vacancy (neutral, and +2) or a proton at each O, or a hydride beside each metal atom, relaxed, undid that and relaxed again, and kept any form that was over 0.04 eV lower with no O–O or metal–metal bond. A wider search can still find lower ones. A sputtered or ALD film isn't made so, and its structure may differ.", "known_errors": "An initial-state shift can have the wrong sign beside a defect: in our first 450 or so defects, r²SCAN's hole added 0.4 to 1.0 eV at a hydroxyl, and took 0.3 to 1.0 eV from a metal with trapped electrons, 0.2 ± 0.1 from a hydride's metal and 0.1 ± 0.2 from an O beside a vacancy. Beside a charged defect that was alone, with no free carriers, the shifts would be roughly 0.2 eV higher for each positive charge and lower for each negative one, which can be 100% of them, and that isn't added. The few drawn atoms leave the zero of the shifts with a hole unsure by about 0.04 eV, or 8% of a shift of 0.5 eV. In five defects' cells, a cutoff of 600 eV or four k-points moved r²SCAN's shifts by at most 0.01 eV, or 2% of their mean size. Between gases, such shifts were within about 5% of those of PySCF with all electrons, though each metal had only two or three gases. No larger cell was tried, and no second code has repeated a film.", "lab_check": "Against hydroxyls' measured O 1s shifts in eight crystalline hydroxides and oxyhydroxides, r²SCAN's were 14% (0.16 eV) off on average, mostly too small, which passes our bar of 25%. LAK's and HSE06's were 12% off. In amorphous InGaZnO₄, ZnGa₂O₄ and ZnAl₂O₄, seven separations of O 1s from a metal's line, less the same in that metal's own oxide, were 92% (0.23 eV) off in r²SCAN, which misses that bar, though the sources themselves scatter by 0.1 to 0.3 eV. The shifts of metal–metal bonds in GaSe and InSe had the right sign and were 33% too small, but are too few for a test. No shift at a vacancy or a hydride was checked.", "series": "XPS shifts: single H atoms in oxygen vacancies in amorphous InGaZnO₄ of low density (4.75 g/cm³)", "cell": {"name": "cell 8, site 141", "atoms_with_no_defect": "In24 Ga24 Zn24 O96", "side_Å": 13.98, "film's_density_g/cm³": 4.75}, "charge": "+1", "hydrogen_is": "H on metal", "metals_about_the_vacant_site_in_the_perfect_film": "In2Ga", "atoms_within_4_Å_of_the_defect_or_described_below,_by_their_numbers_in_this_cell,_xyz_in_Å": "the vacant site: 0.29 -0.23 0.09; H 167: 0.00 0.00 0.00; Ga 35: -1.01 0.45 1.20; In 0: -0.42 -0.36 -2.08; In 3: 2.59 -1.40 0.98; O 111: -1.40 -1.12 2.14; O 159: 1.53 -0.24 -2.42; O 164: -2.49 1.20 0.46; O 81: -0.40 1.82 2.26; O 107: 1.76 -0.32 2.62; O 140: -1.15 1.67 -2.31; O 138: 3.34 0.16 -0.22; O 163: -2.43 -0.61 -1.86; O 79: 1.23 -2.84 1.67; Zn 67: 1.47 1.61 2.49; Ga 44: -2.71 1.22 -1.39; O 105: 0.09 -2.42 -2.38; In 2: 0.26 -1.79 3.18; O 127: 2.70 -2.59 -0.77; Ga 40: 1.97 -2.10 -2.38; In 22: 2.93 1.23 -2.19; O 161: 2.57 2.64 1.35; Zn 63: -2.40 -2.69 1.69", "atoms": [{"line": "O 1s of atom 159", "is": "the most changed O within 4 Å", "neighbours_(and_how_many_O_each_metal_has)": "Ga at 1.91 Å (4 O), In at 1.99 Å (4 O), In at 2.04 Å (5 O)", "from_the_defect_Å": 2.8, "in_the_perfect_film": "Ga at 1.89 Å (4 O), In at 2.03 Å (5 O), In at 2.04 Å (5 O)", "moved_from_there_Å": 0.26, "initial-state_shift_in_r²SCAN_eV": 0.25, "of_which_the_change_from_the_perfect_film_eV": 0.36, "shift_with_the_hole_eV": {"r²SCAN": 0.34, "LAK": 0.34, "HSE06": 0.37}}, {"line": "Ga 2p of atom 35", "is": "the nearest metal to an H on metal", "neighbours": "O at 1.81, 1.84 and 1.87 Å; H at 1.63 Å; nearest metal Zn at 3.03 Å", "from_the_defect_Å": 1.63, "in_the_perfect_film": "O at 1.83, 1.83, 1.85 and 1.88 Å; nearest metal Zn at 2.99 Å", "moved_from_there_Å": 0.12, "initial-state_shift_in_r²SCAN_eV": 0.6, "of_which_the_change_from_the_perfect_film_eV": 0.6, "shift_with_the_hole_eV": {"r²SCAN": 0.45, "LAK": 0.48, "HSE06": 0.46}}], "other_atoms_within_4_Å": {"columns": "the atom (and its neighbours), its distance from the defect in Å, its initial-state shift in r²SCAN, and the change in that from the perfect film, in eV", "rows": ["In 0 (4 O and 1 H, was 5 O) 2.15 0.86 0.82", "In 3 (5 O, was 6 O) 2.72 0.16 0.34", "O 111 (InGaZn) 2.79 0.76 0.25", "O 164 (InGa2) 2.80 0.29 0.14", "O 81 (Ga2Zn) 2.93 0.35 0.21", "O 107 (In3Zn) 2.93 0.32 0.27", "O 140 (InGaZn) 3.08 0.61 0.35", "O 138 (In2GaZn) 3.09 0.10 0.13", "O 163 (In2Ga) 3.12 0.77 0.33", "O 79 (In3) 3.19 -0.12 0.18", "Zn 67 (4 O) 3.25 -0.47 0.09", "Ga 44 (4 O) 3.28 0.58 0.21", "O 105 (InGa2) 3.30 0.35 0.28", "In 2 (5 O) 3.46 0.19 0.15", "O 127 (In2Ga) 3.48 -0.05 0.12", "Ga 40 (4 O) 3.53 -0.07 0.16", "In 22 (5 O) 3.78 0.00 0.14", "O 161 (GaZn2) 3.88 0.41 0.06", "Zn 63 (4 O) 3.98 0.40 0.06"]}, "initial-state_shifts_in_r²SCAN_of_the_cell's_95_O": {"mean_change_from_the_perfect_film_of_the_12_within_4_Å_eV": 0.22, "greatest_eV": {"here": 0.77, "at_the_same_sites_in_the_perfect_film": 0.72}, "number_over_+0.8_eV": {"here": 0, "at_the_same_sites_in_the_perfect_film": 0}}, "rough_addition_to_the_shifts_beside_the_defect_if_it_were_alone,_with_no_background_or_free_carriers,_as_a_point_charge_in_the_film's_calculated_static_permittivity_eV": 0.3, "mean_seconds_for_one_hole_on_16_vCPUs,_with_the_last_two_starting_from_r²SCAN's_orbitals": {"the start in PBEsol": 379, "r²SCAN": 708, "LAK": 790, "HSE06": 3226}, "run_times": ["r²SCAN ground state, with core levels and field gradients, in VASP, 2 runs (168 atoms): 868 to 1,077 s each on 16 vCPUs (AMD EPYC).", "single points with a core hole in r²SCAN, then LAK, then HSE06, in VASP, 2 runs (168 atoms): 4,875 to 5,335 s each on 16 vCPUs (AMD EPYC).", "LAK ground state, with core levels and field gradients, in VASP (168 atoms): 1,071 s on 16 vCPUs (AMD EPYC).", "HSE06 ground state, with core levels and field gradients, in VASP (168 atoms): 3,323 s on 16 vCPUs (Intel Xeon)."]}